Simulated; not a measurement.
{"formula": "Sc2PtSn", "space_group": "P4/mmm", "property": "electric field gradients and quadrupole couplings", "method": {"name": "r²SCAN", "program": "dft", "known_error": "These runs use's own PAW data, which differ from the ground state's."}, "notes": ["The gradients are for atoms at rest. Vzz is the tensor's principal value of largest size. A coupling is the size of eQVzz/h, for the isotope's tabulated quadrupole moment Q (Stone, IAEA, INDC(NDS)-0833, 2021).", "Spin–orbit coupling is left out, which can move the gradients at and beside Pt and Sn. In our tests it moved some heavy elements' by next to nothing, and Bi's in Bi₂Se₃ by over half.", "We haven't compared a gradient at Pt with measurement, so the known error doesn't cover it."], "caution": "Some of these results are doubtful; see the notes after them.", "structure": {"cell": {"a": 3.292, "c": 7.489}, "sites": [["Sc", "2g", 0, 0, 0.2171], ["Pt", "1c", 0.5, 0.5, 0], ["Sn", "1d", 0.5, 0.5, 0.5]], "relaxed_in": "r²SCAN", "starting_structure": "a calculated one from the Alexandria database"}, "values": {"sites": {"Sc": {"Vzz_1e21_V_per_m2": 0.42, "asymmetry": 0.0, "isotope": "45Sc", "quadrupole_coupling_size_MHz": 2.21, "highest_NQR_line_MHz": 0.473}, "Pt": {"Vzz_1e21_V_per_m2": 8.83, "asymmetry": 0.0, "Vzz_axis": "along c"}, "Sn": {"Vzz_1e21_V_per_m2": -15.4, "asymmetry": 0.0}}}, "ground_state": {"method": "r²SCAN", "program": "dft", "energy_above_hull_meV_per_atom": 117, "magnetic_order": "none"}, "notes_on_the_results": {"notes": ["By Löwdin's projections in the DFT code, Pt's d orbitals hold 9.05 electrons, and dxy + dx²−y² − (dxz + dyz)/2 − dz² is −0.04, with z along the axis of Vzz. These counts move charge from anions to cations, so they compare only between sites with like neighbours, and to about 0.03 electron. A positive imbalance makes Vzz more positive, but uneven p orbitals, which aren't counted, often outweigh it.", "The gradient at Pt is what is left of large parts that cancel.", "At Sc and Sn, a coarser mesh of k-points may change the gradient by up to a quarter, or by 0.04 × 10²¹ V/m² where it is small.", "The remaining notes are on the crystal's structure and ground state.", "The crystal lies 117 meV per atom above another structure of this formula, one from Alexandria in space group P2_1/m."]}, "run_times": {"this_property": ["r²SCAN single point with electric field gradients (4 atoms, 12,500 k-points): 52 s on 4 vCPUs (Intel Xeon).", "r²SCAN single point with electric field gradients on a coarser k-mesh as a check (4 atoms, 4,732 k-points): 52 s on 4 vCPUs (Intel Xeon).", "r²SCAN single point (4 atoms, 2,700 k-points): 27 s on 4 vCPUs (Intel Xeon).", "Together these used 8.7 vCPU-minutes."]}}